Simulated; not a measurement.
{"series": "Guests making the same hops into vacancies of amorphous Ru₅₀Ta₅₀, in which only the guest changes", "guest": "Al", "host": "amorphous Ru₅₀Ta₅₀", "what": "One Al atom on a site of Ru or Ta, hopping into a vacancy of that site's element beside it. A real glass needn't diffuse by vacancies, which can close up, above all when it's warm.", "method": "Plane-wave PAW DFT in our DFT code, in neutral cells at the host's own lattice, with a Gaussian smearing of 0.1 eV and no vibrational terms. r²SCAN relaxed the atoms to about 0.025 eV/Å, and ran climbing-image elastic bands to 0.06, at the one k-point (¼, ¼, ¼) and without the program's default test that a top has only one unstable direction. Its energies are single points with a search for lower electronic states, on a shifted 2×2×2 mesh, with a smooth cutoff centred on 510 eV, and are extrapolated to no smearing. PBEsol and RPBE have the same structures, scaled to the host's volume in that functional, with no relaxation or search of their own, so a very low barrier can come out negative. They start from r²SCAN's state, or for a foreign guest from V to Ni afresh, with a moment on it.", "search": "The learned potential PET-MAD-S 1.6 tried 24 random vacancies, each with up to three of its nearest like atoms. 15 stayed open at both ends of a hop with a barrier, and each took its easiest such hop. r²SCAN ran 12 of them for the host's own atom, and these are among those that it confirmed. So they aren't a fair sample of all its sites, and probably favour that atom over a guest. A guest starts from that atom's band. The potential also relaxed three bowed paths for it, and r²SCAN ran the lowest that went another way, if that was about as low. Other neighbours' hops, and the vacancy's way back round the guest, weren't tried.", "definitions": "The substitution energy is that of exchanging a host atom for the guest, with both elements as reservoirs. It and the binding count from any lower state to which the host relaxed once its atom was put back (host_settled_by_eV). A vacancy's formation energy is against its own element too. The binding is positive where the guest makes the vacancy cheaper to form. The barrier is the path's top over its start. The activation over the host's own atom is the guest's barrier, less that atom's on the same hop and less the binding. An element's reference is its crystal, relaxed in each functional: face-centred cubic Al; hexagonal close-packed Ru; body-centred cubic Ta. A rate is (kT/h) exp(−barrier/kT), with that prefactor assumed, for a guest that is already at the start. It ignores the hop back, and so is no rate of diffusion. Neighbours lie within 0.45 Å of the sum of the two covalent radii. Charges and volumes are Bader's, and are null where the program warned of unstable basins at or beside the guest, and for Be, whose charges proved erratic. Moments are Hirshfeld's, and in a host that is otherwise no magnet a small one on the cell alone may be an artefact. atoms_near lists those within 3.6 Å of the guest, by their x, y and z from it in Å. band is at the one k-point, and gives each image's distance of the guest from its start in Å, and its energy in eV. Of the other bands, an unfinished one was usually stopped as too high, so its top is no saddle, and one to no well ends under 0.05 eV below its top. band's_warnings are the program's own codes. estimated_change_at_a_relaxed_volume_eV comes from the pressures and the bulk modulus, and isn't included in any value.", "lab_check": "This missed its check. In 14 cases in glasses of metals alone, changes between guests in the main method's mean activation over the host's own atom were set against those in measured activation energies of diffusion (Hahn et al., 1987; Dörner and Mehrer, 1991; Sharma et al., 1994; Faupel et al., 2003). They were off by a mean of 0.28 eV, or 99% of their measured size, and 3 of the 6 over 0.3 eV had the right sign. No barrier, binding, substitution energy or vacancy's energy was checked by itself.", "known_errors": "Sites differ, and one guest's barriers in one host scatter by a median 60% of their mean. A missed path leaves a barrier too high. Twice as many bowed paths from another seed moved 48 barriers by a mean of 0.000 eV (0.0% of their mean size). Going from the one k-point to the mesh moved 1309 barriers of voids and vacancies by a mean of 0.05 eV (5% of their mean size), and a 3×3×3 mesh then moved 16 voids' barriers by a mean of 0.02 eV (1% of their mean size). VASP's r²SCAN, on the same structures, differed from 23 barriers by a mean of 0.005 eV (0.5% of their mean size). The test of a top's order left 13 voids' barriers unchanged, 12 of them in metallic glasses. Three more, in trial cells of nitrides, gave no comparison, as the repeat found a lower start. No larger cell was tried.", "the_host": {"cells": "3 periodic cells with no surface, chosen from four or five for a low energy and no strong Bragg peak, though so small a cell can be partly ordered or demixed. Learned potentials quenched them from the melt (NEP89, under 1 GPa, at about 9 K/ps; PET-MAD-S 1.6 at about 60 and 70 K/ps). The learned PET-MAD-S 1.6 annealed each briefly and kept whichever of 550 or more local disturbances, swaps of unlike atoms among them, lowered it, and r²SCAN relaxed it to about zero stress. Such a glass can still settle further, and a deposited film can be more porous, less pure or crystalline.", "atoms_in_a_cell": {"Ru": 50, "Ta": 50}, "in_r²SCAN_without_spin": {"density_g_cm3": 14.5, "one_cell's_rough_bulk_modulus_GPa": 250, "states_at_the_Fermi_level_per_eV_and_atom": 0.72, "mean_Bader_charges_e": {"Ru": -1.0, "Ta": 1.0}}}, "over_the_hops": {"on_Ru_sites": {"substitution_energy_eV": {"count": 2, "mean": {"r²SCAN": -0.67, "PBEsol": -0.58, "RPBE": -0.58}, "r²SCAN's_range": [-0.7, -0.64], "r²SCAN's_standard_error": 0.03, "methods'_agreement_beyond_0.05_eV": {"on_each_member's_sign": {"agree": 2, "disagree": 0}, "on_each_pair's_order": {"agree": 0, "disagree": 0, "too_close_to_tell": 1}}}, "binding_to_the_vacancy_eV": {"count": 1, "mean": {"r²SCAN": -0.1, "PBEsol": -0.04, "RPBE": -0.05}, "methods'_agreement_beyond_0.05_eV": {"on_each_member's_sign": {"agree": 0, "disagree": 0, "too_close_to_tell": 1}}}, "barrier_eV": {"count": 1, "mean": {"r²SCAN": 0.95, "PBEsol": 0.81, "RPBE": 0.82}, "methods'_agreement_beyond_0.05_eV": {"on_each_member's_sign": {"agree": 1, "disagree": 0}}}, "activation_over_the_host's_own_atom_eV": {"count": 1, "mean": {"r²SCAN": -0.14, "PBEsol": -0.22, "RPBE": -0.17}, "methods'_agreement_beyond_0.05_eV": {"on_each_member's_sign": {"agree": 1, "disagree": 0}}}}, "on_Ta_sites": {"substitution_energy_eV": {"count": 2, "mean": {"r²SCAN": -0.26, "PBEsol": -0.18, "RPBE": -0.23}, "r²SCAN's_range": [-0.56, 0.04], "r²SCAN's_standard_error": 0.3, "methods'_agreement_beyond_0.05_eV": {"on_each_member's_sign": {"agree": 1, "disagree": 0, "too_close_to_tell": 1}, "on_each_pair's_order": {"agree": 1, "disagree": 0}}}, "binding_to_the_vacancy_eV": {"count": 1, "mean": {"r²SCAN": 0.05, "PBEsol": 0.02, "RPBE": 0.06}, "methods'_agreement_beyond_0.05_eV": {"on_each_member's_sign": {"agree": 0, "disagree": 0, "too_close_to_tell": 1}}}, "barrier_eV": {"count": 2, "mean": {"r²SCAN": 0.47, "PBEsol": 0.32, "RPBE": 0.44}, "r²SCAN's_range": [0.18], "r²SCAN's_standard_error": 0.29, "methods'_agreement_beyond_0.05_eV": {"on_each_member's_sign": {"agree": 1, "disagree": 0, "too_close_to_tell": 1}, "on_each_pair's_order": {"agree": 1, "disagree": 0}}}, "activation_over_the_host's_own_atom_eV": {"count": 1, "mean": {"r²SCAN": -1.05, "PBEsol": -1.02, "RPBE": -0.98}, "methods'_agreement_beyond_0.05_eV": {"on_each_member's_sign": {"agree": 1, "disagree": 0}}}}}, "hops": [{"hop": 1, "cell": 1, "between_sites_of": "Ru", "no_barrier": "The guest hardly rests at its start, as its path rises by under 0.05 eV, on the band or in the single points.", "no_binding": "The pair falls from its start with hardly any barrier, so that is no resting place.", "substitution_energy_eV": {"r²SCAN": -0.7, "PBEsol": -0.59, "RPBE": -0.6}, "barrier_of_the_host's_own_atom_eV": {"r²SCAN": 0.21, "PBEsol": 0.24, "RPBE": 0.19}, "vacancy's_formation_energy_with_no_guest_eV": {"r²SCAN": 2.15, "PBEsol": 2.3, "RPBE": 2.03}, "in_r²SCAN": {"with_no_vacancy": {"distance_from_the_site_Å": 0.1, "neighbours": {"Ru": {"count": 6, "shortest_Å": 2.49, "mean_Å": 2.72}, "Ta": {"count": 6, "shortest_Å": 2.68, "mean_Å": 2.83}}, "charge_e": 1.59, "volume_Å³": 6.8, "moment_μB": 0.0}, "at_the_start": {"neighbours": {"Ru": {"count": 3, "shortest_Å": 2.43, "mean_Å": 2.6}, "Ta": {"count": 6, "shortest_Å": 2.65, "mean_Å": 2.81}}, "charge_e": 1.2, "volume_Å³": 9.5, "moment_μB": 0.0, "atoms_near": "Ru -1.88 -1.28 -0.85; Ru 2.31 -1.10 -0.67; Ta 0.33 2.38 1.11; Ru -1.03 -1.86 1.71; Ta 0.13 -0.86 -2.62; Ta 1.73 -0.58 2.14; Ta 1.83 1.62 -1.50; Ta -2.50 0.71 1.22; Ta 0.26 -2.89 -0.19; Ru -0.44 0.50 3.11; Ru 2.83 1.42 0.84"}}}, {"hop": 2, "cell": 1, "between_sites_of": "Ta", "no_binding": "Beside the vacancy the guest led to an arrangement that is lower for the host's own atom too, and that gain would count as binding.", "barrier_eV": {"PBEsol": 0.62, "RPBE": 0.73}, "end_over_start_eV": {"r²SCAN": 0.03, "PBEsol": -0.1, "RPBE": 0.03}, "substitution_energy_eV": {"r²SCAN": -0.56, "PBEsol": -0.41, "RPBE": -0.5}, "barrier_of_the_host's_own_atom_eV": {"r²SCAN": 0.49, "PBEsol": 0.47, "RPBE": 0.48}, "vacancy's_formation_energy_with_no_guest_eV": {"r²SCAN": 2.5, "PBEsol": 2.61, "RPBE": 2.3}, "log10_of_the_hop's_rate_per_s": {"100 °C": {"r²SCAN": 2.6, "PBEsol": 4.6, "RPBE": 3.0, "spread": 2.0}, "400 °C": {"r²SCAN": 7.4, "PBEsol": 8.5, "RPBE": 7.7, "spread": 1.1}}, "in_r²SCAN": {"with_no_vacancy": {"distance_from_the_site_Å": 0.3, "neighbours": {"Ru": {"count": 6, "shortest_Å": 2.62, "mean_Å": 2.8}, "Ta": {"count": 6, "shortest_Å": 2.67, "mean_Å": 2.95}}, "charge_e": 1.3, "volume_Å³": 9.0, "moment_μB": 0.0}, "at_the_start": {"neighbours": {"Ru": {"count": 6, "shortest_Å": 2.6, "mean_Å": 2.75}, "Ta": {"count": 5, "shortest_Å": 2.64, "mean_Å": 2.87}}, "charge_e": 1.46, "volume_Å³": 8.1, "moment_μB": 0.0}, "at_the_top": {"neighbours": {"Ru": {"count": 6, "shortest_Å": 2.39, "mean_Å": 2.62}, "Ta": {"count": 3, "shortest_Å": 3.04, "mean_Å": 3.13}}, "charge_e": 1.8, "volume_Å³": 7.5, "moment_μB": 0.0, "atoms_near": "Ru -1.40 -1.59 1.09; Ru 1.72 -0.25 -1.69; Ru 0.59 2.14 -1.21; Ru -0.55 1.99 1.49; Ru -0.35 -2.43 -1.49; Ru 2.65 1.17 0.56; Ta -2.87 0.78 0.63; Ta 1.85 -2.42 0.08; Ta -0.41 -0.51 -3.25"}, "moving_most_across_the_top": "the guest", "at_the_end": {"neighbours": {"Ru": {"count": 6, "shortest_Å": 2.51, "mean_Å": 2.67}, "Ta": {"count": 4, "shortest_Å": 2.79, "mean_Å": 3.03}}, "charge_e": 1.55, "volume_Å³": 8.0, "moment_μB": 0.0}, "jump_Å": 3.37, "neighbours_left_behind": 8, "other_atoms_that_moved_over_1_Å": [], "band": [[0.0, 0.0], [0.1, -0.02], [0.3, 0.13], [0.6, 0.32], [1.2, 0.59], [1.9, 0.76], [2.4, 0.8], [3.0, 0.38], [3.4, 0.07]], "band's_warnings": ["neb_end_point"], "moved_with_spin": false, "rise_in_the_cell's_pressure_from_start_to_top_GPa": -0.12, "estimated_change_at_a_relaxed_volume_eV": {"barrier": -0.01}}}, {"hop": 3, "cell": 2, "between_sites_of": "Ru", "barrier_eV": {"r²SCAN": 0.95, "PBEsol": 0.81, "RPBE": 0.82}, "substitution_energy_eV": {"r²SCAN": -0.64, "PBEsol": -0.57, "RPBE": -0.55}, "binding_to_the_vacancy_eV": {"r²SCAN": -0.1, "PBEsol": -0.04, "RPBE": -0.05}, "activation_over_the_host's_own_atom_eV": {"r²SCAN": -0.14, "PBEsol": -0.22, "RPBE": -0.17}, "barrier_of_the_host's_own_atom_eV": {"r²SCAN": 1.19, "PBEsol": 1.08, "RPBE": 1.04}, "vacancy's_formation_energy_with_no_guest_eV": {"r²SCAN": 2.29, "PBEsol": 2.21, "RPBE": 2.06}, "log10_of_the_hop's_rate_per_s": {"100 °C": {"r²SCAN": 0.0, "PBEsol": 2.0, "RPBE": 1.9, "spread": 2.0}, "400 °C": {"r²SCAN": 6.0, "PBEsol": 7.1, "RPBE": 7.0, "spread": 1.1}}, "in_r²SCAN": {"with_no_vacancy": {"distance_from_the_site_Å": 0.1, "neighbours": {"Ru": {"count": 5, "shortest_Å": 2.48, "mean_Å": 2.64}, "Ta": {"count": 7, "shortest_Å": 2.78, "mean_Å": 2.92}}, "charge_e": 1.47, "volume_Å³": 7.6, "moment_μB": 0.0}, "at_the_start": {"neighbours": {"Ru": {"count": 4, "shortest_Å": 2.6, "mean_Å": 2.67}, "Ta": {"count": 7, "shortest_Å": 2.78, "mean_Å": 2.92}}, "charge_e": 1.17, "volume_Å³": 9.7, "moment_μB": 0.0, "atoms_near": "Ru -0.14 0.23 2.58; Ru -0.88 -0.91 -2.27; Ru 1.70 -1.60 1.36; Ru -1.96 1.49 -1.29; Ta 2.37 1.17 0.87; Ta 0.48 -2.66 -0.80; Ta 0.10 2.83 -0.19; Ta -2.68 -0.92 -0.34; Ta 0.84 1.21 -2.57; Ta -2.18 1.67 1.28; Ta -0.96 -2.38 1.78"}, "at_the_top": {"neighbours": {"Ru": {"count": 4, "shortest_Å": 2.52, "mean_Å": 2.77}, "Ta": {"count": 5, "shortest_Å": 2.67, "mean_Å": 2.9}}, "charge_e": 1.37, "volume_Å³": 9.7, "moment_μB": 0.0, "atoms_near": "Ru 0.64 -1.53 1.90; Ru -1.91 -0.54 -1.61; Ta 1.27 1.35 1.92; Ta -0.52 1.61 -2.12; Ta -0.86 -2.62 -0.16; Ru 1.43 2.45 -0.54; Ru -1.26 0.39 2.82; Ta -1.08 2.87 0.58; Ta 2.08 -2.46 -0.26; Ru -0.05 -2.30 -2.61; Ta 3.52 0.20 -0.60"}, "moving_most_across_the_top": "the guest", "jump_Å": 2.82, "neighbours_left_behind": 7, "other_atoms_that_moved_over_1_Å": [], "band": [[0.0, 0.0], [0.1, 0.06], [0.4, 0.31], [0.9, 0.66], [1.4, 0.9], [2.2, 0.56], [2.5, 0.41], [2.6, 0.49], [2.7, 0.63], [2.7, 0.64], [2.8, 0.6]], "band's_warnings": ["neb_end_point"], "moved_with_spin": false, "rise_in_the_cell's_pressure_from_start_to_top_GPa": 0.04, "estimated_change_at_a_relaxed_volume_eV": {"barrier": 0.0}}}, {"hop": 4, "cell": 3, "between_sites_of": "Ta", "barrier_eV": {"r²SCAN": 0.18, "PBEsol": 0.02, "RPBE": 0.15}, "end_over_start_eV": {"r²SCAN": -0.47, "PBEsol": -0.63, "RPBE": -0.43}, "substitution_energy_eV": {"r²SCAN": 0.04, "PBEsol": 0.05, "RPBE": 0.04}, "binding_to_the_vacancy_eV": {"r²SCAN": 0.05, "PBEsol": 0.02, "RPBE": 0.06}, "activation_over_the_host's_own_atom_eV": {"r²SCAN": -1.05, "PBEsol": -1.02, "RPBE": -0.98}, "barrier_of_the_host's_own_atom_eV": {"r²SCAN": 1.18, "PBEsol": 1.02, "RPBE": 1.07}, "vacancy's_formation_energy_with_no_guest_eV": {"r²SCAN": 3.33, "PBEsol": 3.53, "RPBE": 3.11}, "log10_of_the_hop's_rate_per_s": {"100 °C": {"r²SCAN": 10.5, "PBEsol": 12.7, "RPBE": 10.9, "spread": 2.2}, "400 °C": {"r²SCAN": 11.8, "PBEsol": 13.0, "RPBE": 12.0, "spread": 1.2}}, "in_r²SCAN": {"with_no_vacancy": {"distance_from_the_site_Å": 0.1, "neighbours": {"Ru": {"count": 7, "shortest_Å": 2.65, "mean_Å": 2.77}, "Ta": {"count": 4, "shortest_Å": 2.81, "mean_Å": 3.09}}, "charge_e": 1.46, "volume_Å³": 8.5, "moment_μB": 0.0}, "at_the_start": {"neighbours": {"Ru": {"count": 8, "shortest_Å": 2.66, "mean_Å": 2.83}, "Ta": {"count": 4, "shortest_Å": 2.79, "mean_Å": 3.06}}, "charge_e": 1.4, "volume_Å³": 9.0, "moment_μB": 0.0, "atoms_near": "Ru 1.14 0.35 -2.37; Ru -2.54 0.00 0.87; Ru -1.29 2.36 0.03; Ru -1.96 -0.91 -1.63; Ta 1.58 -0.25 2.29; Ru 0.97 -2.50 1.00; Ru 0.85 -2.22 -1.78; Ru -0.89 1.22 2.58; Ru 2.77 1.29 -0.04; Ta 2.82 -1.18 -0.46; Ta -1.34 1.46 -2.49; Ta 0.98 2.55 1.65; Ta 1.16 2.84 -1.40; Ru -1.31 -1.67 2.63"}, "at_the_top": {"neighbours": {"Ru": {"count": 5, "shortest_Å": 2.45, "mean_Å": 2.52}, "Ta": {"count": 3, "shortest_Å": 3.29, "mean_Å": 3.3}}, "charge_e": 1.81, "volume_Å³": 8.0, "moment_μB": 0.0, "atoms_near": "Ru 2.03 -1.05 0.89; Ru -1.18 0.90 -1.97; Ru -1.74 1.59 0.82; Ru -0.41 -0.14 2.53; Ru 1.69 -0.61 -1.89; Ru 1.60 2.04 -1.86; Ta -0.29 -1.75 -2.76; Ta 1.26 -2.95 -0.72; Ta 2.27 1.34 2.03; Ta -3.33 0.16 -0.68; Ru -0.21 3.56 -0.21"}, "moving_most_across_the_top": "the guest", "at_the_end": {"neighbours": {"Ru": {"count": 7, "shortest_Å": 2.56, "mean_Å": 2.76}, "Ta": {"count": 5, "shortest_Å": 2.97, "mean_Å": 3.11}}, "charge_e": 1.54, "volume_Å³": 8.5, "moment_μB": 0.0}, "jump_Å": 3.35, "neighbours_left_behind": 9, "other_atoms_that_moved_over_1_Å": [], "band": [[0.0, 0.0], [0.3, 0.04], [0.7, -0.04], [1.2, 0.12], [1.9, 0.3], [2.4, 0.15], [3.1, -0.22], [3.4, -0.34]], "band's_warnings": ["neb_end_point"], "moved_with_spin": false, "rise_in_the_cell's_pressure_from_start_to_top_GPa": -0.55, "estimated_change_at_a_relaxed_volume_eV": {"barrier": -0.03}}}], "run_times": ["r²SCAN relaxations and elastic bands in our DFT code, for a hop into a vacancy, 8 runs (99 atoms): 35 to 57 s each on one H200.", "searches for lower electronic states, and single points in r²SCAN, PBEsol and RPBE, in our DFT code, 15 runs (99 to 100 atoms): 46 to 170 s each on one H200.", "a search for paths on the learned potential PET-MAD-S 1.6, 4 runs (99 atoms): 320 to 702 s each on 4 vCPUs (AMD EPYC, Intel Xeon).", "r²SCAN relaxations in our DFT code, of a guest on the host's site, 4 runs (100 atoms): 342 to 439 s each on 8 vCPUs (AMD EPYC).", "r²SCAN relaxation of an element's crystal in our DFT code, 3 runs (1 to 2 atoms): 6 to 12 s each on 8 vCPUs (AMD EPYC).", "PBEsol relaxation of an element's crystal in our DFT code, 3 runs (1 to 2 atoms): 5 to 9 s each on 8 vCPUs (AMD EPYC).", "RPBE relaxation of an element's crystal in our DFT code, 3 runs (1 to 2 atoms): 6 to 9 s each on 8 vCPUs (AMD EPYC)."]}